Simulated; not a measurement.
{"formula": "YFeO3", "space_group": "Pnma", "property": "the electronic and static permittivities, Born charges and optical vibrations at Γ", "method": {"name": "the dielectric response, starting from the crystal as relaxed in BLYP", "program": "our DFT code", "run_in": "BLYP", "as_run": ["Our DFT code calculated the response to a field and the vibrations at Γ by perturbation theory in BLYP, for the relaxed crystal, in its magnetic order."], "by_quantity": ["birefringence: BLYP, of the electrons alone, at long wavelengths; in size", "refractive index: BLYP, of the electrons alone, at long wavelengths"], "in_general": "Perturbation theory gives the electronic permittivity and, except in most magnets, the Born charges. Where it can't take the ground state's functional, another stands in. Harmonic vibrations give the ions' part. Against measurements, r²SCAN's electronic permittivity was typically 5% off (HSE06's 2%), at worst 31% high or 66% low, and the top frequency 3%. Across 120 crystals, r²SCAN's static permittivity was typically 4% off below 20, and 21% above. Our DFT code gives the electrons' response and force constants. A repeat uses VASP. Our own scripts take slopes where runs give only forces or Berry phases, impose symmetry and sum rules, find the modes, and apply Gonze and Lee's formulas.", "caveats": ["In our tests r²SCAN's ε∞ was 7% above measurement in GaAs, but 29% in Cu₂O, whose band edge has d states."]}, "notes": ["Our DFT code calculated the response to a field and the vibrations at Γ by perturbation theory in BLYP, for the relaxed crystal, in its magnetic order."], "caution": "Some of these results are doubtful; see the notes after them.", "values": {"electronic_permittivity": 11.82, "static_permittivity": 68.0, "refractive_index": 3.438, "birefringence": 0.201, "lowest_optical_vibration_at_Γ_in_cm⁻¹": 73, "highest_vibration_at_Γ_without_the_longitudinal_shift_in_cm⁻¹": 520, "highest_vibration_at_Γ_with_the_longitudinal_shift_in_cm⁻¹": 530}, "structure": {"cell": {"a": 5.704, "b": 7.741, "c": 5.344}, "sites": [["Y", "4c", 0.0719, 0.25, 0.48], ["Fe", "4a", 0, 0, 0], ["O", "4c", 0.4566, 0.25, 0.617], ["O", "8d", 0.1931, 0.5599, 0.6945]], "relaxed_in": "BLYP", "starting_structure": "a measured one from the Crystallography Open Database"}, "notes_on_the_results": {"notes": ["Electronic permittivity ε∞, with the ions held: 12.52 along a, 11.80 along b and 11.14 along c, with a mean of 11.82. Well below the gap and above the vibrations, the mean gives a refractive index of 3.438, and the birefringence is 0.201. In BLYP, whose gaps are usually too narrow, the least direct gap is only 0.55 eV, so the index and the figures that follow from it may be too large. In our tests r²SCAN's ε∞ was 7% above measurement in GaAs, but 29% in Cu₂O, whose band edge has d states.", "Born charges in e, as means over directions: Y +3.86 (principal values +3.61, +3.69 and +4.28), Fe +5.11, O1 −3.00 (principal values −3.90, −2.95 and −2.14), O2 −2.98 (principal values −4.06, −2.57 and −2.32).", "Static permittivity, with the ions free and the cell held: 67.3 along a, 78.4 along b and 58.4 along c, with a mean of 68.0. Of the 56.2 that the ions add to the mean, 14.0 comes from the vibration at 120 cm⁻¹ (kinetic energy 73% O and 25% Y), 10.2 from that at 155 cm⁻¹ (70% Fe and 21% O) and 7.86 from that at 180 cm⁻¹ (60% O and 33% Y). The lowest vibration that adds 0.1 or more is at 101 cm⁻¹ (52% Y and 43% Fe), and adds 2.39. The polar vibrations' mean frequency, weighted by what each adds and taken over inverse squares, is 154 cm⁻¹.", "Optical vibrations at Γ, without the longitudinal shift, run from 73 to 520 cm⁻¹, and number 57. The lowest one's kinetic energy is 60% Y, 20% Fe and 20% O, and the highest one's 100% O. With the field that a long polar wave brings, the highest frequency in any direction is 530 cm⁻¹, and that vibration's kinetic energy is 87% O."], "on_the_method": {"caveats": ["In BLYP, whose gaps are usually too narrow, the least direct gap is only 0.55 eV, so the index and the figures that follow from it may be too large."]}}, "run_times": {"this_calculation": ["Our DFT code, BLYP DFPT Γ-point phonons, permittivity and Born charges with their ground state (20 atoms, 180 k-points, 960-point k-mesh for the field's response in a reduced basis, spin-polarised): 74 min on 16 vCPUs (Intel Xeon)."]}}